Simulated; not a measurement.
{"formula": "Ba2PrNbO6", "space_group": "P2_1/c", "property": "band gap", "method": {"name": "HSE06, without phonons or spin–orbit coupling", "program": "our DFT code"}, "notes": ["Real 4f levels can lie within the gap, and absorb light below it.", "Coordinates of k are in the reciprocal axes of the conventional cell.", "The remaining notes are on the crystal's structure and ground state.", "Pr is calculated as trivalent, with its 4f electrons held in the core, so their moment and levels are left out. Its PAW file is pslibrary's, regenerated with an added f projector that was set by agreement with VASP.", "Pr's filled 4f level can really lie above the anions' bands, and narrow the gap greatly. Pr₂O₃'s measured optical gap is 3.9 eV (quoted by Boust et al., arXiv:2110.00400), while in our test HSE06 gave 5.3 with Pr's 4f shell frozen."], "structure": {"cell": {"a": 6.144, "b": 6.085, "c": 10.512, "beta": 125.21}, "sites": [["Ba", "4e", 0.2579, 0.0051, 0.7517], ["Pr", "2a", 0, 0, 0], ["Nb", "2d", 0.5, 0, 0.5], ["O", "4e", 0.2033, 0.0033, 0.2726], ["O", "4e", 0.3048, 0.7247, 0.0377], ["O", "4e", 0.3182, 0.2619, 0.0379]], "relaxed_in": "r²SCAN", "starting_structure": "a calculated one from the Materials Project"}, "values": {"band_gap_eV": 4.53, "gap_type": "indirect", "valence_top_at": "zone-boundary point k = (0.5, 0, 0)", "conduction_bottom_at": "Γ", "least_direct_gap_eV": 4.59, "least_direct_gap_at": "Γ"}, "ground_state": {"method": "r²SCAN", "program": "our DFT code", "energy_above_hull_meV_per_atom": 0, "band_gap_eV": 3.54, "magnetic_order_without_4f_moments": "none"}, "notes_on_the_results": {"on_the_method": {"known_error": "In our tests on 35 oxides of early transition metals to which it gave over 4 eV, HSE06's gap was always wider than the measured one, mostly an edge of absorption, by 1.0 eV on average."}}, "run_times": {"this_property": ["Our DFT code, HSE06 single point with band energies (20 atoms, 18 k-points, bands at 9 k-points): 2.9 min on 16 vCPUs (AMD EPYC)."]}}